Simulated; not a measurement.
{"formula": "CuAuGa2Te4", "space_group": "I-4", "property": "effective masses", "method": {"name": "r²SCAN+rVV10 without spin–orbit coupling or phonons, as the bare bands' conductivity masses, averaged over each edge's carriers at 300 K", "program": "The DFT code and BoltzTraP2 26.3.1"}, "notes": ["A carrier's mass is the harmonic mean over directions.", "The distance to the next band is the least at one k-point, among the states within 0.1 eV of the edge.", "A density-of-states mass gives the effective density of states at 300 K, and can lie under the conductivity mass where a band isn't parabolic.", "Spin–orbit coupling on its heavy atoms can change the masses markedly.", "The remaining notes are on the crystal's structure and ground state.", "The ground state's two gaps alone don't show whether spin–orbit coupling has inverted the bands.", "r²SCAN+rVV10 puts Cu's and Ag's filled d levels too high, so such a compound's gap is typically 0.6 to 1.1 eV too narrow, and can close.", "With spin–orbit coupling a gap in r²SCAN+rVV10 is usually too narrow, unless the bands are inverted, so it needn't be nearer the real one than the gap without."], "caution": "Some of these results are doubtful; see the notes after them.", "structure": {"cell": {"a": 6.107, "c": 12.09}, "sites": [["Cu", "2a", 0, 0, 0], ["Au", "2c", 0, 0.5, 0.25], ["Ga", "2b", 0, 0, 0.5], ["Ga", "2d", 0, 0.5, 0.75], ["Te", "8g", 0.2388, 0.2494, 0.8797]], "relaxed_in": "r²SCAN+rVV10", "starting_structure": "a calculated one from the Open Quantum Materials Database"}, "values": {"electron_mass_mₑ": 0.051, "electron_density_of_states_mass_mₑ": 0.044, "effective_density_of_conduction_states_at_300_K_per_cm3": 2.3e+17, "conduction_bottom_at": "Γ", "distance_to_the_next_conduction_band_eV": 1.19, "hole_mass_mₑ": 0.44, "hole_masses_by_direction_mₑ": {"in the ab plane": 0.45, "along c": 0.42}, "hole_density_of_states_mass_mₑ": 0.92, "effective_density_of_valence_states_at_300_K_per_cm3": 2.2e+19, "valence_top_at": "Γ", "distance_to_the_next_valence_band_eV": 0.0}, "ground_state": {"method": "r²SCAN+rVV10", "program": "dft", "energy_above_hull_meV_per_atom": 22, "magnetic_order": "none"}, "notes_on_the_results": {"notes": ["The gap of these bands, 0.37 eV, is well under HSE06's with spin–orbit coupling, 0.66, so a light band's mass is probably too light."], "on_the_method": {"known_error": "These bands' gap is far from HSE06's, which our tests don't cover, and a light band's mass can then be off by a factor of two or more."}}, "run_times": {"this_property": ["r²SCAN+rVV10 single point with band energies (8 atoms, 5×5×5 k-mesh, bands at 39 k-points): 21 s on 4 vCPUs (AMD EPYC).", "r²SCAN+rVV10 single point with band energies, 5 runs (8 atoms, 5×5×5 k-mesh): from 15 s (bands at 170 k-points) to 19 s (bands at 320 k-points) on 16 vCPUs (AMD EPYC), summing to 83 s.", "BoltzTraP2, band interpolation and Boltzmann transport (8 atoms, 4 bands, 707 irreducible k-points): 18 s on 4 vCPUs (AMD EPYC).", "Together these used 25 vCPU-minutes."]}}